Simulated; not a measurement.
{"series": "2 F at the O vacancy of amorphous In₃GaZn₂O₈ in a stack of amorphous Al₂O₃ on amorphous In₃GaZn₂O₈, by its depth at interface 1, amorphous In₃GaZn₂O₈ under amorphous Al₂O₃", "what_changes": "its depth, and with it the local bonds and strain, which differ from site to site", "about": "These values are gathered from the members' own records, and the series may have further members that aren't given here. A pair of members is compared in the methods that have both. The methods disagree on it if two put it in opposite orders, each by more than any stated margin, and it's otherwise too close to tell if one is within that margin. Signs are counted likewise. A percentage is null where the mean size is within the margin. Agreement between methods doesn't show that they're right.", "quantities": [{"quantity": "the binding energy against the free atoms or radicals, in eV, with the Fermi level at mid-gap in amorphous In₃GaZn₂O₈", "methods_and_checks": ["Plane-wave PAW DFT, with waves that fade out about a cutoff of 510 eV and end at 561, the one k-point (¼, ¼, ¼) and 0.01 eV of Gaussian smearing. The meta-GGA r²SCAN and the screened hybrid HSE06 each relaxed all the atoms, at a fixed lattice. The learned potential PET-MAD proposed the forms. Each defect is in its lowest held charge, and a group such as OH is whole unless a note says otherwise. A layer's band edges are calculated apart, in the same functional on a k-mesh, and lined up by the potential at its inner atoms. They are the bulk material's, and lack a thin layer's confinement, though a monolayer's are those of the lone sheet. A crystal's have r²SCAN's shift from spin–orbit coupling, which nothing else has, and a glass's lie in the tails of its bands. Against 10 measured activation energies of H₂'s reaction with dangling bonds and of the H's loss, with zero-point terms, HSE06 was 0.35 eV off on average (16% of their size). That missed our marks, but beat predicting no change between like cases. The others' mean misses were: HISS 0.36 eV (17%), r²SCAN 0.39 eV (18%). At the Si and Ge of a channel, its barriers counted from H₂ in the gas were on average 0.33 eV too low (21%), and its energies to free an H atom 0.48 eV too high (18%). Some of the measured barriers count from H₂ dissolved in the oxide, which could move that first error by 0.1 eV (6%) either way. Those are all in Si, SiGe, SiC or SiO₂, and no other material's, passivant's or step's energy was checked. r²SCAN's anharmonic X–H stretches were on average 2.6% from 12 measured ones, some of them on free surfaces. That failed our check, as it did no better between like cases than predicting no change. Against 10 measured levels of dangling bonds at Si and SiC under SiO₂, HSE06 was 0.58 eV off on average (28% of the gap). That failed our check, as it did no better between like cases than predicting no change. On Si its +1/0 levels were on average 0.31 eV too low (28%), and its 0/−1 levels 0.13 eV too high (12%). On SiC those of a C adatom over a second-layer C, which may not be the measured centre, were 2.01 eV too high (62%). Against 46 measured levels of main-group defects in bulk crystals, placed in the middle of such stacks' channels, HSE06 gave a value for 43, and was 0.13 eV off on average (7% of the gap). That missed our marks, but beat predicting no change between like cases. Against 24 measured levels of transition metals placed likewise, HSE06 was 0.18 eV off on average (13% of the gap). That passed our check. Against 9 measured levels in insulators, which are less surely assigned, HSE06 gave a value for 7, and was 0.54 eV off on average (8% of the insulator's calculated gap), mostly too low. That missed our marks, but beat predicting no change between like cases. Against 36 measured valence offsets at insulators, HSE06 was 0.73 eV off on average (36% of their size), mostly too low. That missed our marks, but beat predicting no change between like cases. HSE06's isotropic hyperfine couplings were a median of 22% from 9 measured ones. That missed our marks, but beat predicting no change between like cases."], "members": [{"member": "at a depth of 0.4 Å (O216, which was bonded to one Al, one Ga and one Zn)", "note": "At mid-gap HSE06 has the charge +2 when bare, and 0 with the passivant.", "HSE06": 6.24, "HISS": 6.5, "r²SCAN": 7.63}, {"member": "at a depth of 2.6 Å (O74, which was bonded to three In and one Zn)", "note": "At mid-gap HSE06 has the charge +2 when bare, and 0 with the passivant. Bare: In HSE06's charge +2 every held start rebonded, so that the defect left the site at which it was made, or spread into the glass. A level to a charge that stayed includes that rearrangement, which needn't be undone when the carrier returns.", "HSE06": 7.03, "HISS": 7.15, "r²SCAN": 8.43}, {"member": "at a depth of 7.9 Å (O75, which was bonded to four In)", "note": "At mid-gap HSE06 has the charge +2 when bare, and 0 with the passivant. Bare: In HSE06's charge +2 the atoms that have moved or rebonded reach nearly or right across the cell, so that form may need its own periodic images. Bare: In HSE06's charge +2 every held start rebonded, so that the defect left the site at which it was made, or spread into the glass. A level to a charge that stayed includes that rearrangement, which needn't be undone when the carrier returns. Bare: In charge +2 the atoms ended in different forms in HSE06 and r²SCAN, so part of their difference is one of structure.", "HSE06": 5.02, "HISS": 5.27, "r²SCAN": 6.24}], "agreement": {"margin": 0.05, "all methods": {"on_each_member's_sign": {"agree": 3, "disagree": 0}, "on_each_pair's_order": {"agree": 3, "disagree": 0}}, "HISS against HSE06": {"on_each_member's_sign": {"agree": 3, "disagree": 0}, "on_each_pair's_order": {"agree": 3, "disagree": 0}, "mean_difference": 0.21, "mean_absolute_difference_as_percent_of_the_mean_size": 3.4, "mean_absolute_difference_in_changes_between_members_as_percent_of_their_mean_size": 7.0}, "r²SCAN against HSE06": {"on_each_member's_sign": {"agree": 3, "disagree": 0}, "on_each_pair's_order": {"agree": 3, "disagree": 0}, "mean_difference": 1.34, "mean_absolute_difference_as_percent_of_the_mean_size": 21.9, "mean_absolute_difference_in_changes_between_members_as_percent_of_their_mean_size": 9.0}}}, {"quantity": "the energy that passivation takes up, in eV, with atoms exchanged with their elements and the Fermi level at mid-gap in amorphous In₃GaZn₂O₈", "methods_and_checks": ["Plane-wave PAW DFT, with waves that fade out about a cutoff of 510 eV and end at 561, the one k-point (¼, ¼, ¼) and 0.01 eV of Gaussian smearing. The meta-GGA r²SCAN and the screened hybrid HSE06 each relaxed all the atoms, at a fixed lattice. The learned potential PET-MAD proposed the forms. Each defect is in its lowest held charge, and a group such as OH is whole unless a note says otherwise. A layer's band edges are calculated apart, in the same functional on a k-mesh, and lined up by the potential at its inner atoms. They are the bulk material's, and lack a thin layer's confinement, though a monolayer's are those of the lone sheet. A crystal's have r²SCAN's shift from spin–orbit coupling, which nothing else has, and a glass's lie in the tails of its bands. Against 10 measured activation energies of H₂'s reaction with dangling bonds and of the H's loss, with zero-point terms, HSE06 was 0.35 eV off on average (16% of their size). That missed our marks, but beat predicting no change between like cases. The others' mean misses were: HISS 0.36 eV (17%), r²SCAN 0.39 eV (18%). At the Si and Ge of a channel, its barriers counted from H₂ in the gas were on average 0.33 eV too low (21%), and its energies to free an H atom 0.48 eV too high (18%). Some of the measured barriers count from H₂ dissolved in the oxide, which could move that first error by 0.1 eV (6%) either way. Those are all in Si, SiGe, SiC or SiO₂, and no other material's, passivant's or step's energy was checked. r²SCAN's anharmonic X–H stretches were on average 2.6% from 12 measured ones, some of them on free surfaces. That failed our check, as it did no better between like cases than predicting no change. Against 10 measured levels of dangling bonds at Si and SiC under SiO₂, HSE06 was 0.58 eV off on average (28% of the gap). That failed our check, as it did no better between like cases than predicting no change. On Si its +1/0 levels were on average 0.31 eV too low (28%), and its 0/−1 levels 0.13 eV too high (12%). On SiC those of a C adatom over a second-layer C, which may not be the measured centre, were 2.01 eV too high (62%). Against 46 measured levels of main-group defects in bulk crystals, placed in the middle of such stacks' channels, HSE06 gave a value for 43, and was 0.13 eV off on average (7% of the gap). That missed our marks, but beat predicting no change between like cases. Against 24 measured levels of transition metals placed likewise, HSE06 was 0.18 eV off on average (13% of the gap). That passed our check. Against 9 measured levels in insulators, which are less surely assigned, HSE06 gave a value for 7, and was 0.54 eV off on average (8% of the insulator's calculated gap), mostly too low. That missed our marks, but beat predicting no change between like cases. Against 36 measured valence offsets at insulators, HSE06 was 0.73 eV off on average (36% of their size), mostly too low. That missed our marks, but beat predicting no change between like cases. HSE06's isotropic hyperfine couplings were a median of 22% from 9 measured ones. That missed our marks, but beat predicting no change between like cases."], "members": [{"member": "at a depth of 0.4 Å (O216, which was bonded to one Al, one Ga and one Zn)", "note": "At mid-gap HSE06 has the charge +2 when bare, and 0 with the passivant.", "HSE06": -4.69, "HISS": -5.2, "r²SCAN": -5.92}, {"member": "at a depth of 2.6 Å (O74, which was bonded to three In and one Zn)", "note": "At mid-gap HSE06 has the charge +2 when bare, and 0 with the passivant. Bare: In HSE06's charge +2 every held start rebonded, so that the defect left the site at which it was made, or spread into the glass. A level to a charge that stayed includes that rearrangement, which needn't be undone when the carrier returns.", "HSE06": -5.48, "HISS": -5.86, "r²SCAN": -6.72}, {"member": "at a depth of 7.9 Å (O75, which was bonded to four In)", "note": "At mid-gap HSE06 has the charge +2 when bare, and 0 with the passivant. Bare: In HSE06's charge +2 the atoms that have moved or rebonded reach nearly or right across the cell, so that form may need its own periodic images. Bare: In HSE06's charge +2 every held start rebonded, so that the defect left the site at which it was made, or spread into the glass. A level to a charge that stayed includes that rearrangement, which needn't be undone when the carrier returns. Bare: In charge +2 the atoms ended in different forms in HSE06 and r²SCAN, so part of their difference is one of structure.", "HSE06": -3.47, "HISS": -3.98, "r²SCAN": -4.53}], "agreement": {"margin": 0.05, "all methods": {"on_each_member's_sign": {"agree": 3, "disagree": 0}, "on_each_pair's_order": {"agree": 3, "disagree": 0}}, "HISS against HSE06": {"on_each_member's_sign": {"agree": 3, "disagree": 0}, "on_each_pair's_order": {"agree": 3, "disagree": 0}, "mean_difference": -0.467, "mean_absolute_difference_as_percent_of_the_mean_size": 10.3, "mean_absolute_difference_in_changes_between_members_as_percent_of_their_mean_size": 6.5}, "r²SCAN against HSE06": {"on_each_member's_sign": {"agree": 3, "disagree": 0}, "on_each_pair's_order": {"agree": 3, "disagree": 0}, "mean_difference": -1.18, "mean_absolute_difference_as_percent_of_the_mean_size": 25.9, "mean_absolute_difference_in_changes_between_members_as_percent_of_their_mean_size": 9.0}}}]}